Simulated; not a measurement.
{"formula": "Zr(HPO4)2·H2O", "space_group": "P2_1/c", "property": "effective masses", "method": {"name": "r²SCAN+rVV10 without spin–orbit coupling or phonons, as the bare bands' conductivity masses, averaged over each edge's carriers at 300 K", "program": "The DFT code and BoltzTraP2 26.3.1"}, "notes": ["The layers lie in the ab plane.", "A carrier's mass is the harmonic mean over directions.", "The distance to the next band is the least at one k-point, among the states within 0.1 eV of the edge.", "Values are capped at 50 mₑ. A heavier mass is only rough, and the interpolation's noise can make it far too light.", "Coordinates of k are in the reciprocal axes of the conventional cell.", "The remaining notes are on the crystal's structure and ground state.", "The gap in r²SCAN+rVV10 is typically 20 to 30% too narrow, by our tests."], "caution": "Some of these results are doubtful; see the notes after them.", "values": {"electron_mass_mₑ": 10, "electron_masses_by_direction_mₑ": {"along a": 5.3, "along b": 9.2, "normal to the ab plane": "over 50"}, "electron_mass_within_layers_mₑ": 6.7, "electron_density_of_states_mass_mₑ": 12, "effective_density_of_conduction_states_at_300_K_per_cm3": 1e+21, "conduction_bottom_at": "zone-boundary point k = (0.5, 0.5, 0)", "distance_to_the_next_conduction_band_eV": 0.0, "hole_mass_mₑ": 8.0, "hole_masses_by_direction_mₑ": {"along b": 2.9, "at 10° from a": 45, "at 10° from the normal to the ab plane": "over 50"}, "hole_mass_within_layers_mₑ": 5.4, "hole_density_of_states_mass_mₑ": 9.9, "effective_density_of_valence_states_at_300_K_per_cm3": 7.8e+20, "valence_top_at": "Γ", "distance_to_the_next_valence_band_eV": 0.0}, "structure": {"cell": {"a": 8.9, "b": 5.168, "c": 16.02, "beta": 111.43}, "sites": [["Zr", "4e", 0.24, 0.2455, 0.487], ["H", "4e", 0.1635, 0.0747, 0.2412], ["H", "4e", 0.2012, 0.6153, 0.2521], ["H", "4e", 0.3114, 0.7207, 0.831], ["H", "4e", 0.4251, 0.7374, 0.7307], ["P", "4e", -0.0044, 0.7452, 0.3827], ["P", "4e", 0.4718, 0.7393, 0.6067], ["O", "4e", 0.0504, 0.0251, 0.4017], ["O", "4e", 0.1025, 0.238, 0.2211], ["O", "4e", 0.1149, 0.1637, 0.0686], ["O", "4e", 0.1405, 0.5631, 0.406], ["O", "4e", 0.2642, 0.7258, 0.766], ["O", "4e", 0.3274, 0.5835, 0.0625], ["O", "4e", 0.3785, 0.1633, 0.4091], ["O", "4e", 0.4324, 0.038, 0.0723], ["O", "4e", 0.482, 0.2466, 0.7896]], "relaxed_in": "r²SCAN+rVV10", "starting_structure": "a calculated one from the Materials Project"}, "ground_state": {"method": "r²SCAN+rVV10", "program": "dft", "energy_above_hull_meV_per_atom": 0, "magnetic_order": "none"}, "notes_on_the_results": {"notes": ["Electrons, whose edge lies at the zone-boundary point k = (0.5, 0.5, 0): 5.32 mₑ along a, 9.19 along b and 3800 normal to the ab plane, with a harmonic mean of 10.1. Within the layers the mass runs from 5.32 mₑ along a to 9.19 along b, with a harmonic mean of 6.74. Their density-of-states mass, with all bands and valleys, is 12.1 mₑ. Two bands meet at the edge, to within 5 meV.", "Holes, whose edge lies at Γ: 2.89 mₑ along b, 45.2 at 10° from a and 150 at 10° from the normal to the ab plane, with a harmonic mean of 8.00. Within the layers the mass runs from 2.89 mₑ along b to 46.2 along a, with a harmonic mean of 5.44. Their density-of-states mass, with all bands and valleys, is 9.93 mₑ. Two bands meet at the edge, to within 5 meV.", "HSE06 puts the conduction bottom at zone-boundary point k = (0.5, 0.5, −0.5), so the electrons' masses may differ from these.", "The remaining notes are on the crystal's structure and ground state.", "Learned potentials relaxed some other structures of this formula and put them higher, and DFT didn't calculate them, so one may still be lower."], "on_the_method": {"known_error": "We have no test on bands as narrow as its electrons' and holes', whose masses depend strongly on the functional, and whose real carriers often hop as small polarons."}}, "run_times": {"this_property": ["r²SCAN+rVV10 single point with band energies, 5 runs (64 atoms, 18 k-points): from 10 s (bands at 2 k-points) to 2.8 min (bands at 320 k-points) on 16 vCPUs, summing to 7.9 min.", "BoltzTraP2, band interpolation and Boltzmann transport (64 atoms, 30 bands, 177 irreducible k-points): 5 s on 4 vCPUs (AMD EPYC).", "Together these used 2.1 vCPU-hours."]}}